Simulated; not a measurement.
{"formula": "Ca2CeWO6", "space_group": "R-3", "property": "refractive index and optical absorption", "method": {"name": "r²SCAN+U by independent particles, moved to HSE06's gap, without excitons, local fields, phonons or spin–orbit coupling", "program": "dft", "known_error": "We have no test on magnets, and in our tests on 54 other crystals with direct gaps over 1.2 eV, it missed the refractive index measured below the gap by 3% on average."}, "notes": ["In a magnet one shift for all transitions is crude, and those within an ion's own shell, which colour many such crystals, are missing. If p, d or f levels of W form a band edge, spin–orbit coupling mixes them, which can brighten a weak or forbidden transition, though not one that parity forbids. r²SCAN+U misplaces the f levels of Ce, so the transitions from or to them are unreliable.", "Spin–orbit coupling, which is left out, splits a partly filled f shell, and may change the gap and this spectrum markedly.", "The onsets share the error of HSE06's gap. In our one test on a magnet of a 4d or 5d metal HSE06's gap was about 2 eV wider than the measured one, and in 44 magnetic insulators of 3d metals it missed by 0.7 eV on average.", "The remaining notes are on the crystal's structure and ground state.", "The gap in r²SCAN+U may be too narrow, but a U on Mo or W can also open a gap in a crystal that is really a metal.", "The magnetic orders were compared without spin–orbit coupling, which is strong on W, and can change which is lowest.", "r²SCAN+U can choose the wrong magnetic order, or give one to a crystal that really has none."], "caution": "Some of these results are doubtful; see the notes after them.", "values": {"refractive_index_at_long_wavelengths": 2.09, "electronic_permittivity": 4.37, "refractive_index_at_589_nm": 2.13, "refractive_index_at_589_nm_by_polarisation": {"across c": 2.09, "along c": 2.2}, "birefringence_at_long_wavelengths": 0.021, "birefringence_at_589_nm": 0.109, "abbe_number": null, "onset_of_direct_absorption_at_1_per_μm_eV": 1.91, "onset_above_band_gap_eV": 0.59, "onset_of_direct_absorption_at_10_per_μm_eV": 2.52, "direct_absorption_at_589_nm_per_μm": 1.6, "efficiency_of_an_ideal_solar_cell_0.5_μm_thick_by_direct_absorption_percent": 9.5}, "structure": {"cell": {"a": 5.919, "c": 13.873}, "sites": [["Ca", "6c", 0, 0, 0.2779], ["Ce", "3a", 0, 0, 0], ["W", "3b", 0, 0, 0.5], ["O", "18f", 0.0461, 0.4079, 0.249]], "relaxed_in": "r²SCAN+U (U = 1 eV on Ce and 3 eV on W)", "starting_structure": "a calculated one from the Alexandria database"}, "ground_state": {"method": "r²SCAN+U", "program": "dft", "energy_above_hull_meV_per_atom": 124, "magnetic_order": "ferromagnetic"}, "notes_on_the_results": {"notes": ["Every transition is moved up by 0.82 eV, which makes the least direct gap 1.67 eV, as in HSE06. The band gap in HSE06 is 1.32 eV, and without phonons nothing is absorbed between the two.", "The transition across r²SCAN+U's least direct gap, at Γ, is weak: its Kane energy 2|p|²/m is 0.02 eV, as a mean over polarisations (0.02 across c and 0.00 along c). That is summed over the 2 transitions within about 0.03 eV of the lowest. No transition at that point up to 3.0 eV higher has a mean Kane energy of 1 eV.", "The polarisations' onsets lie close together: their spread, from where one reaches 1 per μm to where all do, is 0.06 eV.", "Up to 9 eV, the mean ε₂, smoothed by 0.1 eV, has 5 peaks, of which the lowest in energy and the most prominent are 0.24 at 2.0 eV, 2.0 at 2.6 eV, 4.7 at 6.0 eV and 4.7 at 7.3 eV.", "Light of 589 nm lies above the direct gap, so the index there is the real part of a complex one, which we haven't tested and which can change fast with the wavelength. The mean index rises by 0.3488 from 656 to 486 nm, for an Abbe number of 3.2, which doesn't count, since the crystal absorbs at or near those wavelengths.", "Sunlight (AM1.5G) offers 35.4 mA/cm² above the band gap of 1.32 eV, of which a film 500 nm thick on a mirror, with no reflection at its front, absorbs 10.4 by direct transitions. With only the radiative loss of a perfect absorber with that gap, a film's efficiency would be 9.5%. With so indirect a gap a real film also absorbs with a phonon's help, as silicon does, and could be far more efficient.", "HSE06 can hold up moments and open a false gap in a compound of a 4d or 5d metal that is really a metal, as many ruthenates and molybdates are.", "The remaining notes are on the crystal's structure and ground state.", "One compound that might be among its lowest competing phases, Ce₁₆O₂₇ (from the Materials Project, space group P1, with 86 atoms in its primitive cell), went uncalculated, so the energy above the hull may be too low.", "The lowest calculated mixture of competing phases rests on the fitted energy of W, with which that metal's compounds are usually off by 0.1 eV for each of its atoms, and seldom by over 0.3. Alloys and other metal-rich compounds of W are left out in r²SCAN+U, and one of them might lower the mixture."]}, "run_times": {"this_property": ["HSE06 single point, 2 runs (10 atoms, 4×4×4 k-mesh, spin-polarised): 55 to 98 s each on 16 vCPUs (Intel Xeon).", "PBEsol+U single point, 2 runs (10 atoms, 3×3×3 k-mesh, spin-polarised): 8 to 9 s each on 4 vCPUs (Intel Xeon).", "PBEsol+U search for the lowest filling of the orbitals (10 atoms, 3×3×3 k-mesh, spin-polarised, light settings): 58 s on 4 vCPUs (Intel Xeon).", "HSE06 single point with band energies (10 atoms, 4×4×4 k-mesh, bands at 1 k-point, spin-polarised): 2.3 min on 16 vCPUs (Intel Xeon).", "r²SCAN+U single point with independent-particle optics, 2 runs (10 atoms, 8×8×8 k-mesh, spin-polarised): 1.8 min (1 k-point for the optics, 41 empty bands) and 1.9 min (58 empty bands, k·p interpolation between the k-points) on 16 vCPUs.", "Together these used 2.4 vCPU-hours."]}}